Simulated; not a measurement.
{"formula": "YB6", "space_group": "Pm-3m", "property": "a first look at the mean thermal expansion and, from orthorhombic up, each axis's", "method": {"name": "quasi-harmonic phonons in a learned potential, starting from the crystal as relaxed in r²SCAN", "program": "the learned potential PET-OMAD", "settings": {"potential": "PET-OMAD"}, "in_general": "The potential, not DFT, relaxes the crystal, whose phonons are calculated with it pulled and pushed. Grüneisen's relation gives the expansion, at the volume of 0 K. A potential's phonons can change erratically with strain. Which axis expands most is often wrong. The potential gives the forces and stresses. Our own scripts relax the crystal and take its compliance and force constants by finite differences, phonopy interpolates those, and the scripts sum over the modes."}, "caution": "Some of these results are doubtful; see the notes after them.", "values": {"mean_linear_thermal_expansion_at_300_K_by_a_learned_potential_in_10⁻⁶/K": null, "mean_linear_thermal_expansion_from_300_to_1000_K_by_a_learned_potential_in_10⁻⁶/K": null, "mean_Grüneisen_parameter_at_300_K_by_a_learned_potential": null, "thermal_pressure_coefficient_at_300_K_by_a_learned_potential_in_MPa/K": null, "Reuss_bulk_modulus_at_300_K_by_a_learned_potential_in_GPa": null, "heat_capacity_at_constant_pressure_at_300_K_by_a_learned_potential_in_J/(K·mol_of_atoms)": null, "thermal_expansion_along_a_at_300_K_by_a_learned_potential_in_10⁻⁶/K": null, "thermal_expansion_along_b_at_300_K_by_a_learned_potential_in_10⁻⁶/K": null, "thermal_expansion_along_c_at_300_K_by_a_learned_potential_in_10⁻⁶/K": null}, "structure": {"cell": {"a": 4.089}, "sites": [["Y", "1a", 0, 0, 0], ["B", "6f", 0.1989, 0.5, 0.5]], "relaxed_in": "r²SCAN", "starting_structure": "a calculated one from the Materials Project"}, "notes_on_the_results": {"notes": ["Thermal expansion, quasi-harmonic to first order, in the learned potential PET-OMAD, which learned PBEsol: not settled, since on a structure that the potential relaxed and DFT didn't, the crystal's phonons, averaged over its pulls and pushes, have an imaginary mode of 221i cm⁻¹ at q = (0.46, 0.46, 0.46), which has 100% of its kinetic energy on B. It may be unstable, or turn so under a slight strain, but a potential can also invent such a mode. Here q is in the reciprocal axes of the conventional cell."]}, "run_times": {"this_calculation": ["The learned potential PET-OMAD, relaxation (7 atoms): 4 s on 4 vCPUs (AMD EPYC).", "The learned potential PET-OMAD, relaxation, and quasi-harmonic phonons in supercells (7-atom unit cell): 35 s on 4 vCPUs (AMD EPYC).", "Together these used 2.6 vCPU-minutes."]}}